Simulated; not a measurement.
{"formula": "TeO2", "space_group": "P4_12_12", "property": "piezoelectric response", "method": {"name": "r²SCAN, from the Berry phases and stresses of strained cells, the Born charges and the vibrations at Γ, at 0 K", "program": "dft", "known_error": "In our tests of r²SCAN on three crystals like wurtzite, d₃₃ was 2 to 20% from the measured one, and a soft crystal's coefficients, or those whose electrons' and atoms' parts largely cancel, can be much further off."}, "notes": ["The coefficients are the independent ones of one domain, in Voigt's notation, with x along a and y in the plane of a and b. e is for a held strain, and d for a free crystal.", "The values leave out spin–orbit coupling.", "The remaining notes are on the crystal's structure and ground state.", "The gap in r²SCAN is typically 20 to 30% too narrow, by our tests."], "values": {"largest_longitudinal_e_C_per_m2": 0.0, "largest_longitudinal_d_pC_per_N": 0.0, "largest_shear_d_pC_per_N": 9.4, "size_of_hydrostatic_d_pC_per_N": 0.0, "largest_longitudinal_g_mV_m_per_N": 0.0, "largest_thickness_coupling_k2_percent": 0.0, "largest_shear_thickness_coupling_k2_percent": 0.7, "largest_clamped_film_e31f_C_per_m2": 0.29, "largest_harvesting_figure_GPa": 0.5, "e_C_per_m2": {"e14": 0.25}, "d_pC_per_N": {"d14": 9.4}, "elastic_constants_GPa": {"C11": 51.8, "C12": 47.1, "C13": 18.3, "C33": 89.1, "C44": 26.4, "C66": 60.6}}, "measured": ["Measured: C11 53.2 GPa.", "Measured: C11 55.7 GPa (tetragonal, single crystal, 298 K).", "Measured: C12 48.6 GPa.", "Measured: C12 51 GPa (tetragonal, single crystal).", "Measured: C12 51.6 GPa (paratellurite, single crystal, 293 K).", "Measured: C13 22 GPa (tetragonal, single crystal).", "Measured: C13 22 GPa (paratellurite, single crystal, constant electric field).", "Measured: C13 21.8 GPa (single crystal).", "Measured: C33 108.5 GPa.", "Measured: C33 105.1 GPa (paratellurite, single crystal, 293 K).", "Measured: C44 26.5 GPa (paratellurite, single crystal, constant electric field).", "Measured: C44 26.9 GPa (single crystal, resonant ultrasound down to 10 K).", "Measured: C44 26.5 GPa (tetragonal, single crystal, 298 K).", "Measured: C66 66.8 GPa (paratellurite, single crystal).", "Measured: C66 66.8 GPa (paratellurite, single crystal, 293 K).", "Measured: C66 66 GPa (paratellurite, single crystal, constant electric field).", "Measured: piezoelectric coefficient d14 8.13 pC/N (paratellurite).", "Measured: piezoelectric coefficient d14 8.1 pC/N (tetragonal, single crystal).", "Measured: piezoelectric coefficient e14 0.216 C/m² (tetragonal, single crystal).", "Measured: piezoelectric coefficient e14 0.22 C/m² (paratellurite, single crystal)."], "structure": {"cell": {"a": 4.845, "c": 7.704}, "sites": [["Te", "4a", 0.0299, 0.0299, 0], ["O", "8b", 0.1389, 0.262, 0.184]], "relaxed_in": "r²SCAN", "starting_structure": "a calculated one from the Materials Project"}, "ground_state": {"method": "r²SCAN", "program": "dft", "energy_above_hull_meV_per_atom": 0, "magnetic_order": "none"}, "notes_on_the_results": {"notes": ["Its symmetry allows a shear response alone, and no longitudinal one. Of e₁₄, −0.08 comes from the electrons with the atoms held, and +0.33 from the atoms' shifts, to which the vibration at 173 cm⁻¹ (62% Te and 38% O, by kinetic energy) gives +0.99.", "A plate's most nearly longitudinal thickness vibration has a coupling k² of under 0.1%, however the plate is cut. A shear thickness vibration's k² is up to 0.7%, with the normal along (x, y, z) = (0.63, 0.63, 0.46).", "In a film that its substrate holds in the plane, the transverse coefficient e₃₁,f, which is the charge on its faces for a stretch in the plane, is up to 0.29 C/m² in size, with the film's normal along (x, y, z) = (0.49, 0.84, 0.23). The harvesting figure e₃₁,f²/ε is up to 0.5 GPa, with the normal along (x, y, z) = (0.50, 0.84, 0.21), where the film's relative permittivity is 19.8.", "The largest shear coefficient of any cut is 9.4 pC/N in size, with the field along any direction normal to c, and the shear in the plane normal to the field. The crystal isn't polar, so an equal pressure on all sides gives no polarisation.", "The remaining notes are on the crystal's structure and ground state.", "The crystal's relaxation began in space group P2_12_12_1 with 12 atoms in the primitive cell, and ended within 0.03 Å of the higher symmetry of space group P4_12_12."]}, "run_times": {"this_property": ["r²SCAN DFPT Γ-point phonons, permittivity and Born charges with their ground state (12 atoms, 75 k-points, 144-point k-mesh for the field's response in a reduced basis): 5.7 min on 16 vCPUs (AMD EPYC).", "r²SCAN single point with Berry-phase polarisation, 7 runs (12 atoms, 100 k-points): 16 to 52 s each on 4 vCPUs (AMD EPYC), summing to 2.9 min.", "Together these used 1.7 vCPU-hours."]}}